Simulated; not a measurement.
{"series": "Si in place of C at the dislocations of 4H-SiC", "what_changes": "the dislocation", "about": "These values are gathered from the members' own records, and the series may have further members that aren't given here. A pair of members is compared in the methods that have both. The methods disagree on it if two put it in opposite orders, each by more than any stated margin, and it's otherwise too close to tell if one is within that margin. Signs are counted likewise. A percentage is null where the mean size is within the margin. Agreement between methods doesn't show that they're right.", "quantities": [{"quantity": "the binding energy at the best place found, with the Fermi level at mid-gap unless a note says otherwise, in eV (positive for attraction)", "methods_and_checks": ["Plane-wave PAW DFT, on periodic arrays of dislocations 1 to 4 nm apart. r²SCAN relaxed the structures, and the other methods are single points. This kind of calculation missed its small check against measurements. In Si, r²SCAN binds neutral O 44% and neutral B 90% more strongly than measured, and neutral Au 53% more weakly, though measurements average over sites. A weaker check of sites, mostly against images of nitride alloys, passed with 9 of 10: in eight cases in GaN, AlN and diamond (four from one experiment) r²SCAN puts the solute on the observed side of the core, as its size alone would, and in GaN it picks the dislocation that gathers more Al, but not the one that gathers more Mg. Binding energies in other hosts, and the charge levels, are unchecked."], "members": [{"member": "basal 30° Shockley partial (C core)", "r²SCAN": 2.28, "HSE06": 2.25, "dielectric-dependent r²SCAN hybrid": 2.32}, {"member": "basal 30° Shockley partial (Si core)", "r²SCAN": 1.41, "HSE06": 1.41, "dielectric-dependent r²SCAN hybrid": 1.44}, {"member": "basal 90° Shockley partial (C core; double period)", "r²SCAN": 3.06, "HSE06": 3.05, "dielectric-dependent r²SCAN hybrid": 3.12}, {"member": "basal 90° Shockley partial (C core; single period)", "note": "Its record lists doubts.", "r²SCAN": 2.45, "HSE06": 2.41, "dielectric-dependent r²SCAN hybrid": 2.48}, {"member": "basal 90° Shockley partial (Si core; double period)", "r²SCAN": 2.36, "HSE06": 2.36, "dielectric-dependent r²SCAN hybrid": 2.42}, {"member": "basal 90° Shockley partial (Si core; single period)", "r²SCAN": 2.39, "HSE06": 2.38, "dielectric-dependent r²SCAN hybrid": 2.45}, {"member": "Frank partial of vacancy type (C core)", "r²SCAN": 4.33, "HSE06": 4.21, "dielectric-dependent r²SCAN hybrid": 4.41}, {"member": "Frank partial of vacancy type (Si core)", "note": "Its record lists doubts.", "r²SCAN": 4.07, "HSE06": 4.08, "dielectric-dependent r²SCAN hybrid": 4.19}, {"member": "threading edge (a-type) dislocation", "note": "In r²SCAN the clean cell would itself take up charge at that Fermi level, so the neutral line isn't the true reference there. Its record lists other doubts.", "r²SCAN": 5.67, "HSE06": 5.61, "dielectric-dependent r²SCAN hybrid": 5.6}], "agreement": {"margin": 0.03, "all methods": {"on_each_member's_sign": {"agree": 9, "disagree": 0}, "on_each_pair's_order": {"agree": 34, "disagree": 0, "too_close_to_tell": 2}}, "HSE06 against r²SCAN": {"on_each_member's_sign": {"agree": 9, "disagree": 0}, "on_each_pair's_order": {"agree": 34, "disagree": 0, "too_close_to_tell": 2}, "mean_difference": -0.0289, "mean_absolute_difference_as_percent_of_the_mean_size": 1.0, "mean_absolute_difference_in_changes_between_members_as_percent_of_their_mean_size": 2.9}, "dielectric-dependent r²SCAN hybrid against r²SCAN": {"on_each_member's_sign": {"agree": 9, "disagree": 0}, "on_each_pair's_order": {"agree": 34, "disagree": 0, "too_close_to_tell": 2}, "mean_difference": 0.0456, "mean_absolute_difference_as_percent_of_the_mean_size": 2.0, "mean_absolute_difference_in_changes_between_members_as_percent_of_their_mean_size": 3.6}}}]}